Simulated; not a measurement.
{"formula": "CsPbI2Br", "space_group": "Pnma", "property": "the band gap as a Kohn–Sham gap plus an explicit derivative discontinuity", "method": {"name": "the GLLB-SC potential, starting from the crystal as relaxed in r²SCAN+rVV10", "program": "GPAW 26.7.0", "run_in": "GLLB-SC", "in_general": "Kuisma and colleagues' potential (2010) models exact exchange, and jumps when an electron is added. It runs self-consistently on the ground state's structure, in any antiferromagnetic order, without spin–orbit coupling. Against measured gaps (Tran and Blaha's list, 2017), at measured cells, ours err by 0.35 eV without bias for 29 common s–p semiconductors. They average 0.8 eV too high for 19 wide-gap insulators, and 0.9 too low for four copper(I) compounds. GPAW gives the levels and the discontinuity, and our own scripts find the band edges. Any check in JDFTx uses pseudopotentials from an atomic solver of our own, since it can't read GPAW's files.", "caveats": ["The real perovskite has I and Br mixed. This is an ordered model of it."]}, "structure": {"cell": {"a": 8.96, "b": 11.59, "c": 8.555}, "sites": [["Cs", "4c", 0.0803, 0.25, 0.5038], ["Pb", "4a", 0, 0, 0], ["I", "8d", 0.2025, 0.5485, 0.6979], ["Br", "4c", 0.4802, 0.25, 0.5877]], "relaxed_in": "r²SCAN+rVV10", "starting_structure": "a guess, made by putting Br on a third of the I sites of the black orthorhombic CsPbI3 from the Crystallography Open Database"}, "values": {"band_gap_in_GLLB-SC_in_eV": 3.04, "excess_of_the_least_direct_gap_over_the_band_gap_in_GLLB-SC_in_eV": 0}, "notes_on_the_results": {"notes": ["Band gap in GLLB-SC, by GPAW, on the structure that r²SCAN+rVV10 gave: 3.04 eV, direct, at Γ.", "The Kohn–Sham levels lie 2.16 eV apart, and the derivative discontinuity raises the empty ones by 0.88 eV.", "Band gap in r²SCAN+rVV10 itself, by our DFT code in the ground state: 2.13 eV, direct, at Γ."]}, "run_times": {"this_calculation": ["GPAW, GLLB-SC ground state and band-edge search (20 atoms, 18 k-points): 32 min on 16 vCPUs (AMD EPYC)."]}}